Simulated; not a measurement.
{"material": "amorphous Si₈₀N₂₀ at 2.373 g/cm³", "nominal_atomic_percent": {"N": 20.0, "Si": 80.0}, "how_its_cells_were_made": "Learned potentials (NEPs) cooled 6 melts of about 100 atoms (starting temperature 2700 to 3200 K) at 5.1 to 90 K/ps, at the stated density. Of several coolings of each, the amorphous one of lowest energy was annealed by the learned potential PET-MAD. The amorphous ones were 4 from NEP89 and 2 from the NEP fitted to PBEsol. VASP, in r²SCAN+rVV10 without spin, then relaxed each glass's atoms at 0 K. Springs hindered gas molecules from forming while it was hot. The density is an input. So fast a quench leaves far more dangling bonds than a real film has, and the composition may really crystallise or unmix.", "cell": "Number 5 of 6. One cell's values scatter about the glass's.", "atoms_in_the_cell": {"N": 20, "Si": 80}, "structure": {"method": "A learned potential's quench, last relaxed in r²SCAN+rVV10 by our DFT code.", "cubic_cell_side_angstrom": 12.092, "positions_angstrom": {"N": [[4.58, 0.35, 9.45], [4.38, 10.89, 4.7], [5.21, 1.5, 3.83], [7.58, 4.98, 6.13], [10.49, 10.85, 7.46], [7.29, 2.41, 5.42], [4.72, 10.39, 7.44], [2.35, 11.89, 7.85], [4.45, 0.99, 6.57], [3.33, 3.17, 8.27], [8.9, 3.02, 7.75], [5.19, 8.78, 9.75], [4.7, 3.54, 5.78], [2.66, 9.64, 9.32], [0.22, 10.99, 9.4], [3.4, 8.02, 7.29], [2.56, 0.72, 4.27], [5.95, 4.16, 3.35], [0.96, 9.56, 7.06], [6.18, 2.9, 7.99]], "Si": [[10.31, 7.62, 6.57], [1.04, 6.87, 5.05], [0.56, 5.65, 1.42], [9.01, 3.08, 9.49], [8.76, 5.12, 4.82], [1.0, 0.9, 5.07], [1.51, 10.49, 8.4], [7.53, 4.77, 2.92], [8.02, 7.67, 11.48], [1.69, 6.99, 11.87], [2.27, 0.36, 2.54], [1.92, 2.26, 10.66], [9.89, 0.93, 10.05], [9.47, 0.28, 1.61], [6.66, 7.8, 9.56], [1.1, 0.91, 7.34], [7.47, 3.37, 6.88], [4.12, 7.79, 3.22], [3.47, 6.37, 7.88], [8.86, 8.14, 8.41], [7.52, 5.95, 0.92], [11.66, 7.14, 3.18], [10.04, 7.3, 10.35], [4.61, 2.62, 7.24], [10.72, 3.95, 5.39], [4.75, 3.96, 1.97], [1.09, 10.44, 2.91], [11.5, 9.07, 1.83], [5.68, 6.03, 8.57], [5.96, 11.03, 0.1], [8.21, 11.35, 9.92], [0.25, 10.61, 11.08], [2.63, 10.33, 10.96], [4.13, 0.19, 0.97], [4.06, 9.15, 8.46], [11.03, 4.29, 0.23], [11.1, 0.39, 11.99], [11.75, 2.46, 3.93], [2.41, 4.36, 2.4], [11.42, 9.77, 6.45], [1.19, 2.4, 2.21], [1.56, 2.85, 8.41], [5.48, 10.16, 5.86], [11.31, 12.09, 8.39], [9.55, 7.3, 4.39], [4.21, 5.22, 5.86], [8.17, 9.21, 4.02], [4.17, 0.52, 4.86], [3.97, 7.5, 0.75], [2.15, 8.63, 6.16], [10.11, 2.12, 6.81], [11.84, 8.4, 11.66], [5.83, 2.92, 4.61], [11.76, 5.73, 6.58], [2.09, 5.87, 9.75], [4.67, 9.26, 11.39], [0.23, 2.35, 0.14], [8.85, 10.39, 7.84], [4.06, 11.96, 7.84], [0.29, 4.85, 8.65], [6.17, 0.43, 10.26], [10.14, 0.76, 3.76], [8.07, 9.96, 12.0], [9.24, 10.06, 1.96], [5.3, 5.55, 0.38], [2.89, 5.9, 4.09], [8.71, 3.88, 0.84], [5.51, 4.54, 10.4], [10.49, 4.92, 10.12], [11.66, 11.17, 4.54], [6.1, 8.11, 4.74], [3.34, 0.42, 10.76], [6.7, 2.71, 9.7], [7.72, 10.91, 5.78], [3.37, 3.9, 9.92], [5.39, 1.73, 2.07], [8.48, 1.08, 5.38], [6.32, 6.18, 6.28], [3.08, 9.7, 4.25], [7.71, 1.81, 1.19]]}}, "density": {"method": "It's an input.", "g_per_cm3": 2.37}, "pressure": {"method": "The static pressure at that density, in r²SCAN+rVV10 by our DFT code.", "known_error": "It was within 1.5 GPa of VASP's in 19 films. It depends on the quench, and isn't a prediction of a deposited film's stress.", "gpa": -1.5}, "thermal_conductivity": {"method": "Calculated by the harmonic theory of Allen and Feldman, in r²SCAN+rVV10 without spin, by our plane-wave PAW DFT code. That relaxed the cell's atoms again at its volume, to 0.003 eV/Å, and found its force constants by perturbation theory, at 500 eV and the k-point (¼, ¼, ¼). They were interpolated to 4×4×4 wavevectors. The long-ranged forces of the Born charges are left out in this cell, where the filled and empty levels at that k-point, which may be a defect's, lie within 0.5 eV, and the levels there are smeared by 0.05 eV. A mode's diffusivity sums its couplings to the others by the heat flux, and we gave that sum's delta function a Gaussian's standard deviation of 1.2 meV, which is four spacings of the lower half of the modes. The modes have Bose–Einstein statistics, and the structure is frozen at every temperature. Anharmonicity, the long free paths of sound waves, any electrons' heat and a film's interfaces are left out.", "known_error": "It failed its check, and can read far too low. For 17 films of silicon nitride, silicon and carbon at room temperature, it gave a median 0.7 of the measured value, and 0.4 to 1.0 for eight in ten. It told them apart no better than one constant does. Hydrogenated silicon came out at a third of the measured value, and a bulk diamond-like carbon at under a tenth. Three carbon films read 0.8 to 1.5 at room temperature, and 0.4 to 0.9 at 100 K.", "cautions": ["Some of these results are doubtful; see the notes after them."], "at_300_k_w_per_m_k": 0.798, "along_x_y_and_z_at_300_k_w_per_m_k": [0.858, 0.788, 0.75], "by_temperature_w_per_m_k": {"100 K": 0.441, "150 K": 0.606, "200 K": 0.703, "250 K": 0.761, "300 K": 0.798, "400 K": 0.84, "500 K": 0.861, "600 K": 0.874}, "notes_on_the_results": {"cautions": ["In this cell, halving or doubling the Gaussian changes the value at 100 K by 16%."]}}, "run_times": ["r²SCAN+rVV10 relaxation, perturbation theory and Allen–Feldman sums in our DFT code (100 atoms): 682 s on 16 vCPUs (AMD EPYC)."]}